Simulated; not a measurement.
{"formula": "Pd4InGe", "space_group": "Pnma", "property": "Bader charges", "method": {"name": "r²SCAN, with Bader's analysis of the density", "program": "our DFT code", "known_error": "In our tests on over 100 crystals, our DFT code's and VASP's mean charges of an element differed by 0.01 e in the median, and by about 0.3 e at most, in perchlorates, where our DFT code's match a calculation with all the electrons."}, "notes": ["Sites are numbered by element in the order of the structure's list, and are given only where an element's atoms differ by 0.05 e or more.", "A Bader charge is not an oxidation state: in a salt it's usually smaller, and in an alloy it also counts how the atoms share the space.", "Our own script averages the atoms' charges, and gives any maximum of the density on a bond between two like atoms of a non-metal or metalloid to those atoms.", "Electrons between the atoms, as in an electride, count as an atom's unless the density has a maximum there."], "values": {"mean_charges_e": {"Pd": -0.29, "In": 0.68, "Ge": 0.49}, "charges_of_unlike_sites_e": {"Pd1": -0.28, "Pd2": -0.33, "Pd3": -0.24, "Pd4": -0.32}, "mean_basin_volumes_Å3": {"Pd": 17.1, "In": 15.7, "Ge": 12.3}}, "structure": {"cell": {"a": 6.984, "b": 3.379, "c": 16.333}, "sites": [["Pd", "4c", 0.0139, 0.25, 0.067], ["Pd", "4c", 0.0462, 0.25, 0.7938], ["Pd", "4c", 0.126, 0.25, 0.5519], ["Pd", "4c", 0.136, 0.25, 0.3468], ["In", "4c", 0.2652, 0.25, 0.189], ["Ge", "4c", 0.2501, 0.25, 0.946]], "relaxed_in": "r²SCAN", "starting_structure": "a calculated one from the Alexandria database"}, "ground_state": {"method": "r²SCAN", "program": "our DFT code", "energy_above_hull_meV_per_atom": 30, "magnetic_order": "none"}, "run_times": {"this_property": ["Our DFT code, r²SCAN single point with Bader charges (24 atoms, 252 k-points): 21 s on 16 vCPUs (AMD EPYC)."]}}